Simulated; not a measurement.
{"formula": "ScTa2NbC4", "space_group": "P2/m", "property": "orbital make-up of the electronic states", "method": {"name": "r²SCAN, with Löwdin's projections of the states", "program": "our DFT code", "known_error": "In our tests on 61 crystals, our DFT code and VASP agreed within 0.05 eV on a centre and 1 point on a share nine times in ten, but another choice of orbitals often changes a share by 10 to 60% of itself, and typically moves a centre by 0.1 eV, or by 0.3 for an early metal's d and 0.7 for a metal's p."}, "notes": ["Our DFT code projects the states on free atoms' orbitals, made orthogonal by Löwdin's method, and our own script averages over energy, so counts and shares are approximate.", "A shell's centre is the mean energy of the middle 80% of its filled states, over all its element's atoms, and its marks are the means around their 10% and 90% points. Its count includes its share of the bonds, so a formally empty shell has one too.", "Energies are from the Fermi level, and states are counted down to −17 eV. A shell may have gaps between its marks, so its centre is a mean and needn't be a level. Weight in a distant band can pull a mark far out, and the centre too.", "Densities of states are of both spins, and are converged to about 5%, except beside narrow peaks and in dips. Those at the Fermi level are averaged over about 0.1 eV, so beside a steep edge they take in its tail.", "The rest of the states lies in shells that aren't named, such as most elements' outer s, or in no orbital, as between the atoms. Most metals' empty p shells aren't projected on, so their neighbours' counts and shares take in part of that weight.", "The d shell of Sc is wide enough to take in part of the neighbours' states, so its weight in the filled states and at the Fermi level can be too high.", "These states are calculated without spin–orbit coupling, which would split Ta 5d."], "structure": {"cell": {"a": 5.508, "b": 3.175, "c": 5.506, "beta": 109.22}, "sites": [["Sc", "1a", 0, 0, 0], ["Ta", "1e", 0.5, 0.5, 0], ["Ta", "1g", 0.5, 0, 0.5], ["Nb", "1f", 0, 0.5, 0.5], ["C", "2m", 0.2558, 0, 0.7491], ["C", "2n", 0.2602, 0.5, 0.2577]], "relaxed_in": "r²SCAN", "starting_structure": "a calculated one from the Alexandria database"}, "values": {"filled_shells": {"Sc 3d": {"electrons_per_atom": 1.9, "centre_eV": null, "lower_mark_eV": null, "upper_mark_eV": -1.4}, "Ta 5d": {"electrons_per_atom": 3.6, "centre_eV": null, "lower_mark_eV": null, "upper_mark_eV": -1.7}, "Nb 4d": {"electrons_per_atom": 3.8, "centre_eV": null, "lower_mark_eV": null, "upper_mark_eV": -1.3}, "C 2p": {"electrons_per_atom": 3.4, "centre_eV": -4.04, "lower_mark_eV": -6.1, "upper_mark_eV": -1.7}}, "states_at_the_fermi_level_per_eV_per_atom": 0.27, "mean_states_per_eV_per_atom_in_ranges_from_the_fermi_level": {"−1.5 to 0 eV": 0.19, "−0.3 to 0 eV": 0.27, "0 to 0.3 eV": 0.28, "0 to 1.5 eV": 0.32}, "shares_at_the_fermi_level_percent": {"Ta 5d": 34, "C 2p": 27, "Nb 4d": 25, "Sc 3d": 9, "the rest": 4}, "states_at_the_fermi_level_per_eV_per_atom_of_its_element": {"Sc 3d": 0.2, "Ta 5d": 0.37, "Nb 4d": 0.55, "C 2p": 0.15}}, "ground_state": {"method": "r²SCAN", "program": "our DFT code", "energy_above_hull_meV_per_atom": 1, "magnetic_order": "none"}, "notes_on_the_results": {"notes": ["Part of Sc 3d lies far down, among the s bands, which pull its lower mark down to −9.9 eV, and can pull its centre too, which comes out at −3.87 eV, so neither is given as a value.", "Part of Ta 5d lies far down, among the s bands, which pull its lower mark down to −10.9 eV, and can pull its centre too, which comes out at −4.87 eV, so neither is given as a value.", "Part of Nb 4d lies far down, among the s bands, which pull its lower mark down to −9.9 eV, and can pull its centre too, which comes out at −4.43 eV, so neither is given as a value.", "Within 1.5 eV of the Fermi level the density of states, per eV and atom and averaged over about 0.1 eV, is highest (0.38) at the upper end of that range. Within 1.5 eV of the Fermi level it is lowest (0.13) at −1.35 eV."]}, "run_times": {"this_property": ["Our DFT code, r²SCAN single point with density of states (8 atoms, 539 k-points, 3,549-point k-mesh for the density of states): 19 s on 16 vCPUs (AMD EPYC)."]}}